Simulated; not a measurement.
{"formula": "Ca2IBr3", "space_group": "P-3m1", "property": "refractive index and optical absorption", "method": {"name": "r²SCAN+rVV10 by independent particles, moved to HSE06's gap, without excitons, local fields, phonons or spin–orbit coupling", "program": "dft", "known_error": "In our tests on 54 crystals with direct gaps over 1.2 eV, it missed the refractive index measured below the gap by 3% on average, while Abbe numbers were about a quarter too high, and absorption near the edge was often only half the measured."}, "notes": ["Local fields would lower the index and the absorption most for light polarised perpendicular to its layers. In our tests on four layered semiconductors, that index less the one within the layers was 0.2 to 0.6 too high, so a large birefringence may be half the real one, and a small one many times too small or of the wrong sign. If p, d or f levels of I form a band edge, spin–orbit coupling mixes them, which can brighten a weak or forbidden transition, though not one that parity forbids, and can shrink the spread between polarisations.", "The onsets rest on HSE06's gap, which is too narrow in such halides, and leave out excitons, which lower a real edge and so take back part of that error. In our tests on five, that gap lay from 1.5 eV under the measured edge of absorption to 0.3 above it.", "The remaining notes are on the crystal's structure and ground state.", "The gap of a halide in r²SCAN+rVV10 is typically 25 to 35% too narrow, by our tests.", "With spin–orbit coupling a gap in r²SCAN+rVV10 is usually too narrow, so it needn't be nearer the real one than the gap without."], "caution": "Some of these results are doubtful; see the notes after them.", "structure": {"cell": {"a": 8.55, "c": 6.557}, "sites": [["Ca", "1a", 0, 0, 0], ["Ca", "3e", 0.5, 0, 0], ["I", "2d", "1/3", "2/3", 0.2861], ["Br", "6i", 0.1668, 0.8332, 0.7667]], "relaxed_in": "r²SCAN+rVV10", "starting_structure": "a calculated one from the Alexandria database"}, "values": {"refractive_index_at_long_wavelengths": 1.8, "electronic_permittivity": 3.25, "refractive_index_at_589_nm": 1.84, "refractive_index_at_589_nm_by_polarisation": {"across c": 1.85, "along c": 1.82}, "birefringence_at_long_wavelengths": 0.023, "birefringence_at_589_nm": 0.025, "abbe_number": 32, "onset_of_direct_absorption_at_1_per_μm_eV": 5.58, "onset_above_band_gap_eV": 0.3, "onset_of_direct_absorption_at_10_per_μm_eV": 5.89, "direct_absorption_at_589_nm_per_μm": 0, "efficiency_of_an_ideal_solar_cell_0.5_μm_thick_by_direct_absorption_percent": 0.0}, "ground_state": {"method": "r²SCAN+rVV10", "program": "dft", "energy_above_hull_meV_per_atom": 7, "magnetic_order": "none"}, "notes_on_the_results": {"notes": ["Every transition is moved up by 0.74 eV, which makes the least direct gap 5.28 eV, as in HSE06. That is also its band gap.", "The transition across r²SCAN+rVV10's least direct gap, at Γ, is weak: its Kane energy 2|p|²/m is 0.45 eV, as a mean over polarisations (0.00 across c and 1.4 along c). The first transition at that point whose mean Kane energy is 1 eV or more lies 0.61 eV higher.", "Some polarisation reaches 1 per μm at 5.36 eV, and at 5.60 eV all of them do, a spread of 0.24 eV. By axis, it is first reached at 5.60 eV across c and 5.36 eV along c.", "Up to 12 eV, the mean ε₂, smoothed by 0.1 eV, has peaks of 6.0 at 7.7 eV and 5.6 at 9.0 eV.", "Spin–orbit coupling, which is left out, narrows the least direct gap by 0.22 eV, and may move the onsets by as much."]}, "run_times": {"this_property": ["HSE06 single point with band energies (12 atoms, 18 k-points, bands at 2 k-points): 14 s on 16 vCPUs (AMD EPYC).", "r²SCAN+rVV10 single point with independent-particle optics (12 atoms, 60 k-points, 149 bands, k·p interpolation between the k-points): 57 s on 4 vCPUs (Intel Xeon).", "r²SCAN+rVV10 single point with independent-particle optics (12 atoms, 60 k-points, 1 k-point for the optics, 59 empty bands): 33 s on 4 vCPUs (Intel Xeon).", "Together these used 9.7 vCPU-minutes."]}}